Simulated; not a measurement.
{"formula": "Ba2Pd3AgSb4", "space_group": "P-4m2", "property": "Mössbauer parameters", "of": {"nucleus": "121Sb"}, "method": {"name": "r²SCAN+rVV10", "program": "dft", "known_error": "In our tests its isomer shifts missed 16 measured ones by 0.5 mm/s on average, and its quadrupole couplings missed 83 measured ones of various elements, three of them Sb's, by 10% in the median."}, "notes": ["The parameters are for atoms at rest. Velocities are for the γ ray of 37.13 keV. The coupling is eQVzz, for the ground level's tabulated quadrupole moment Q of −543 mb (Stone, IAEA, INDC(NDS)-0833, 2021). A site's number counts its element's sites in the structure's order.", "The isomer shift is against InSb, from the density at the nucleus by a straight line that is fitted to the measured shifts of 16 sites. In our tests that line put InSb itself at +0.47 mm/s, and not at zero. How well it ranks similar crystals hasn't been tested.", "Spin–orbit coupling is left out, which can move the gradients at and beside Sb. In our tests it moved some heavy elements' by next to nothing, and Bi's in Bi₂Se₃ by over half."], "values": {"sites": {"Sb1": {"isomer_shift_mm_per_s": -0.67, "quadrupole_coupling_mm_per_s": 9.68, "Vzz_1e21_V_per_m2": -22.1, "asymmetry": 0, "Vzz_axis": "along c"}, "Sb2": {"isomer_shift_mm_per_s": -0.73, "quadrupole_coupling_mm_per_s": 9.54, "Vzz_1e21_V_per_m2": -21.8, "asymmetry": 0, "Vzz_axis": "along c"}, "Sb3": {"isomer_shift_mm_per_s": 0.9, "quadrupole_coupling_mm_per_s": -1.97, "Vzz_1e21_V_per_m2": 4.49, "asymmetry": 0.38, "Vzz_axis": "along c (towards a neighbouring Pd)"}}, "mean_isomer_shift_mm_per_s": 0.1}, "structure": {"cell": {"a": 4.767, "c": 10.859}, "sites": [["Ba", "2g", 0, 0.5, 0.2461], ["Pd", "1a", 0, 0, 0], ["Pd", "2g", 0, 0.5, 0.6191], ["Ag", "1b", 0.5, 0.5, 0], ["Sb", "1c", 0.5, 0.5, 0.5], ["Sb", "1d", 0, 0, 0.5], ["Sb", "2g", 0, 0.5, 0.8675]], "relaxed_in": "r²SCAN+rVV10", "starting_structure": "a calculated one from the Alexandria database"}, "ground_state": {"method": "r²SCAN+rVV10", "program": "dft", "energy_above_hull_meV_per_atom": 10, "magnetic_order": "none"}, "notes_on_the_results": {"notes": ["By Löwdin's projections, Sb1's valence shell holds 1.63 s and 3.35 p electrons, of which the p orbital along the axis of Vzz holds 1.27 electrons, and the two across it 1.04 each on average; Sb2's valence shell holds 1.63 s and 3.35 p electrons, of which the p orbital along the axis of Vzz holds 1.26 electrons, and the two across it 1.04 each on average; Sb3's valence shell holds 1.57 s and 3.69 p electrons, of which the p orbital along the axis of Vzz holds 1.20 electrons, and the two across it 1.24 each on average. These counts move charge from anions to cations, so they compare only between sites with like neighbours, and to about 0.03 electron. In our tests such counts followed large changes of a gradient, but not always those of about 10%. In a few test crystals an s electron was worth about −19 mm/s of shift, and a p electron +1."]}, "run_times": {"this_property": ["r²SCAN+rVV10 single point with electric field gradients, 2 runs (10 atoms): 25 s (768 k-points) and 33 s (1,620 k-points) on 16 vCPUs (AMD EPYC).", "r²SCAN+rVV10 single point (10 atoms, 384 k-points): 51 s on 4 vCPUs (AMD EPYC).", "Together these used 19 vCPU-minutes."]}}